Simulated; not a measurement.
{"formula": "Zr4PdPt", "space_group": "P4/mcc", "property": "optical response and colour of a metal", "method": {"name": "r²SCAN", "program": "dft", "known_error": "In our tests on 21 metals, its reflectance near 633 nm missed the measured one by 4 percentage points in the median, but by 19 to 28 in copper, TiN and AuAl₂, and in an earlier test by 38 in VN."}, "notes": ["The spectrum is that of independent particles, without local fields or spin–orbit coupling. The free electrons' damping isn't calculated, but taken as 0.1 eV. The transitions between bands are smeared by 0.1 eV, and their lifetimes, which would smooth peaks and dips, are left out.", "A reflectance is a flat surface's at normal incidence, and the colour is that of its mirror reflection in daylight. They and ε are means over polarisations. The film is free-standing and has that mean ε, and the sunlight is AM1.5G. The sphere is far smaller than the wavelength, and a value for a range is a mean over photon energy.", "The lowest plasmon is taken as the first energy at which ε₁ rises through zero with an ε₂ under 2, or under 5 if that zero is sharp. The strongest peak of energy loss can lie far higher. Over 8 eV ε₁ often grazes zero, so the plasmon can be many eV wide, and another zero could have counted. Its energy hasn't been tested against measurement."], "structure": {"cell": {"a": 6.676, "c": 5.45}, "sites": [["Zr", "8m", 0.1602, 0.3426, 0], ["Pd", "2a", 0, 0, 0.25], ["Pt", "2c", 0.5, 0.5, 0.25]], "relaxed_in": "r²SCAN", "starting_structure": "a calculated one from the Alexandria database"}, "values": {"unscreened_plasma_energy_of_free_electrons_eV": 2.43, "least_unscreened_plasma_energy_over_polarisations_eV": 2.22, "polarisation_of_plasmon_and_onset": "along c", "lowest_plasmon_eV": 13.29, "interband_onset_eV": null, "reflectance_percent": {"450 nm": 53, "550 nm": 59, "633 nm": 61, "650 nm": 61}, "permittivity_at_633_nm": {"ε1": -6.2, "ε2": 22}, "interband_ε2": {"0.5 eV": 128, "0.75 eV": 76, "1 eV": 53, "1.25 eV": 40, "1.5 eV": 31, "2 eV": 21, "3 eV": 14, "5 eV": 9.5}, "plasmonic_quality_−ε1/ε2_at_633_nm": 0.28, "colour_CIELAB": {"L*": 81, "a*": 0, "b*": 6, "C*": 6}, "sunlight_absorbed_by_an_opaque_piece_percent": 36, "daylight_through_a_10_nm_film_percent": 23, "width_of_hyperbolic_range_eV": 0.0, "absorption_of_a_small_sphere_in_water_um2_per_um3": {"400 to 700 nm": 16, "700 to 1350 nm": 4.1}, "mean_interband_ε2_from_800_to_2500_nm": 60}, "ground_state": {"method": "r²SCAN", "program": "dft", "energy_above_hull_meV_per_atom": 7, "magnetic_order": "none"}, "notes_on_the_results": {"notes": ["The free electrons' plasma energy is 2.43 eV (2.2 across c and 2.8 along c). The plasmon is given for light polarised along c, where the crystal conducts best. That polarisation's ε₁ first rises through zero at 0.84 eV, but with an ε₂ of 57 that is too damped to count as a plasmon. The lowest zero that is sharp, or has little loss, is the plasmon at 13.29 eV.", "For light polarised along c, the ε₂ of the transitions between bands is already over 1 at 0.3 eV, the lowest energy that is looked at, so no onset is given. A clear window, in which it stays under 1 just above the plasmon, is looked for only where the plasmon lies under 5 eV.", "At 633 nm, depending on the polarisation, it reflects 60% across c and 63% along c, a contrast of 3 points.", "The absorption of a small sphere of it in water has no strong, clear peak between 0.5 and 5 eV, but rises to 55 μm² per μm³ by 5 eV. The sphere's plasmon needs ε₁ near −3.5 and a small ε₂.", "From 2.81 eV to 3.08 eV, ε₁ is negative for one polarisation and positive for another, and that is the widest of several such stretches. But to count as hyperbolic it has to be larger in size than ε₂ in both, and no such range is 0.05 eV wide. Within that stretch it comes nearest at 2.92 eV, where ε is −3.5 + 13i across c and 0.94 + 14i along c."]}, "run_times": {"this_property": ["r²SCAN single point with independent-particle optics (12 atoms, 250 k-points, 216 bands, k·p interpolation between the k-points): 2.4 min on 4 vCPUs (AMD EPYC)."]}}